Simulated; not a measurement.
{"title": "Co-reactant's ligand exchange, on amorphous InGaZnO₄ with 6.9 OH per nm²: first InMe₂(dmp) binds at O–H and loses Me as CH₄; and in this step H₂O replaces the grafted group's Me with OH, releasing CH₄", "sort": "co-reactant's ligand exchange", "process": "Steps of this sort occur in a co-reactant's half-cycle of atomic layer deposition. These molecules and this surface are one of many combinations that were calculated for comparison, and need not be a working process.", "equation": "O–InMe(dmp)* + H₂O → O–In(OH)(dmp)* + CH₄", "notation": "A star marks what is bound to the surface. The atoms before a grafted atom count the surface's hydrogens that its ligands have taken, and it may be bonded to more. Me is methyl and dmp is 3-dimethylaminopropyl.", "surface": "amorphous InGaZnO₄ with 6.9 OH per nm², carrying the product of O–H* + InMe₂(dmp) → O–InMe(dmp)* + CH₄. Its In atom is bonded to two O of the face's own", "molecules": ["InMe₂(dmp), (3-dimethylaminopropyl)dimethylindium (DADI)", "H₂O, water", "CH₄, methane"], "series": [{"series": "on several surfaces: first InMe₂(dmp) binds at X–H and loses Me as CH₄; and in this step H₂O replaces the grafted group's Me with OH, releasing CH₄", "what_changes": "the surface", "here": "amorphous InGaZnO₄ with 6.9 OH per nm²"}, {"series": "on amorphous InGaZnO₄ with 6.9 OH per nm²: first a precursor of In binds at O–H and loses Me as CH₄; and in this step H₂O replaces the grafted group's Me with OH, releasing CH₄", "what_changes": "the rest of the precursor", "here": "InMe₂(dmp)"}], "method": {"slab": "The slab was cut from a glass that the learned potential PET-MAD-S 1.6 quenched from the melt, and that r²SCAN+rVV10 relaxed to zero stress. Its lower part is held, and carries three split water molecules. That potential placed the water, and annealed the slab, and r²SCAN+rVV10 then chose among several forms. This is one patch of 1.2 nm² of one glass, whose sites differ from each other and from other patches'. For this record DFT relaxed all but the 49 held atoms of the slab's 127 (Ga₁₂In₁₃Zn₁₂C₆H₂₈NO₅₅), in a periodic cell of 10.83 by 10.76 Å at 88° (1.16 nm²) that is 30 Å high. Any DFT that went into making the slab beforehand, as for its lattice constants, was done in our DFT code, another plane-wave PAW code.", "dft": "Plane-wave PAW DFT in VASP 6.6.1, with a cutoff of 500 eV, the Γ point alone, Gaussian smearing of 0.01 eV and a dipole correction. Each gas is one molecule in a box, at the same cutoff. The PAW datasets are VASP's C_GW_new, Ga_d, H_GW, In_d, N_GW_new, O_GW_new and Zn_GW, whose projectors are applied in real space on slabs. Structures were converged on r²SCAN+rVV10's own forces, to 0.03 eV/Å unless a doubt says otherwise, by our optimiser, in which a learned potential only chooses the next point. Each energy is then a single point from a fresh start, with its total moment held at a whole number. Where a closed shell on a slab had orbitals that polarise easily, or a narrow gap, a start with opposed moments was tried too, and a triplet if that won, if the gap was narrow or, in r²SCAN+rVV10, if one atom had filled and empty levels close together. A molecule with a small gap was tried at other total moments. Other methods began from r²SCAN+rVV10's moments, and on a slab kept an open shell's total. The lowest state is given, and that search can miss a lower one. The values in HSE06-D3(BJ), rev-vdW-DF2 and RPBE are such single points on r²SCAN+rVV10's structures, and not those methods' own minima or saddles. RPBE has no dispersion term, so can put a state that dispersion binds, as it does a large adsorbed molecule, far too high. Short launches in RPBE start each run, seed its spins, and print the charges of r²SCAN+rVV10's orbitals, which they then hold still. Their energies and forces, of which VASP can warn, aren't used.", "search": "Paths were searched with the potential PET-MAD (PET-MAD-S 1.6, learned from r²SCAN without spin), with D3(BJ) added. From 2 choices of reacting atoms it relaxed 215 poses with the bonds half made, tried to climb from 31 of them to saddles, and drove the bonds from 20 other starts, and found 51 paths, repeats included. The choices were of these sorts: at the grafted In, with the molecule's hydrogen going straight to the Me; at the grafted In, with the molecule's proton passed on by an OH bonded to one Ga. A second learned potential made 150 further searches for saddles and relaxed 200 poses of the adsorbed gas. 5 of the lowest paths were then tried in DFT. The record gives one that runs downhill from the gas if there is one, and otherwise the lowest, preferring those without side reactions. Each saddle has a negative curvature in DFT, and was followed down on both sides. A lower path, or another reaction altogether, may exist. Any barrier between the gas and the path's start wasn't searched for in DFT.", "zero_point_terms": "They are harmonic, from the vibrations of 14 atoms at and around the reacting bonds, with all the others held. Each is for r²SCAN+rVV10's own states, and needn't suit a method whose value is between others. DFT's are from central differences of 0.03 Å, which soften the turning of an X–H, so that a free H₂'s or HF's reads up to about 200i cm⁻¹. "}, "known_errors": ["This sort of step missed our check against measurements. Against 4 measured apparent activation energies, of silanes with silica's OH and of water with Al–CH₃, with zero-point terms added, r²SCAN+rVV10 was off by 0.27 eV on average (31% of their mean size), and too low in 2. On the same structures the error was 0.26 eV (30%) in HSE06-D3(BJ), 0.28 eV (33%) in rev-vdW-DF2, 0.48 eV (56%) in RPBE. Of 5 differences over 0.3 eV between those cases, r²SCAN+rVV10 had the right sign in 3, and was off by 0.45 eV (55%) on average. One reference was measured in supercritical CO₂, and one is our slope through two measured rates. No barrier of a metal precursor, or on a nitride, was checked. As a rough test of energies, one molecule's ligand exchanges in r²SCAN+rVV10 released this share of a whole cycle's measured heat, which includes the film's condensation: 72% for Al₂O₃. These checks, and any counts of repeated searches, are from calculations in our DFT code, another code. On our DFT code's structures for 81 cases, VASP's barriers and energies differed from that code's by a mean 0.016 eV in r²SCAN+rVV10 (1.4% of their mean size), by 0.009 eV or less in HSE06-D3(BJ) and RPBE (under 1%), and by 0.031 eV in rev-vdW-DF2 (3%). In the 38 quickest of 64 cases that were repeated whole, r²SCAN+rVV10's values differed by a median 0.013 eV (1%). But three of those searches ended with another path or site, and had values up to fourfold, or 1.5 eV, apart.", "In 97 random steps of this kind, searched with one potential, a second search with twice the tries found a path more than 0.1 eV lower, or one with no barrier, in 16, where barriers averaged 0.9 eV. Three slower ones hadn't ended, and neither search can find a mechanism that wasn't among its routes.", "In our DFT code, a finer k-mesh moved barriers and reaction energies by under 0.01 eV on average (under 1%), and by 0.17 eV at most.", "Energies are electronic ones, extrapolated to no smearing, with no zero-point, thermal or entropy terms and no spin–orbit coupling. They hold for this slab and coverage, and the slab's size wasn't varied for this case."], "doubts": ["Some of these results are doubtful; see the notes after them."], "reacting_bonds": {"site_and_mechanism": "at the grafted In, with the molecule's hydrogen going straight to the Me", "bonds_to_form": ["H129–C106", "In105–O128"], "bonds_to_break": ["O128–H129", "In105–C106"]}, "outcome": "One saddle was found on the path.", "values": [{"quantity": "barrier", "definition": "The energy of the saddle less that of the path's start.", "eV": {"r²SCAN+rVV10": 1.53, "HSE06-D3(BJ)": 1.55, "rev-vdW-DF2": 1.44, "RPBE": 1.21}, "agreement": "The slab's 3 methods with dispersion span 0.11 eV, or 7% of r²SCAN+rVV10's value.", "zero_point_term_to_add_eV": {"r²SCAN+rVV10": -0.18}}, {"quantity": "saddle's energy from the gas", "definition": "The energy of the saddle less that of the reactants apart. It's negative where the saddle lies below the gas's level.", "eV": {"r²SCAN+rVV10": 0.58, "HSE06-D3(BJ)": 0.75, "rev-vdW-DF2": 0.67, "RPBE": 1.01}, "agreement": "The slab's 3 methods with dispersion agree on the sign, and span 0.17 eV, or 29% of r²SCAN+rVV10's value. RPBE, without dispersion, has the same sign as r²SCAN+rVV10.", "zero_point_term_to_add_eV": {"r²SCAN+rVV10": -0.05}}, {"quantity": "reverse barrier", "definition": "The energy of the saddle less that of the path's end.", "eV": {"r²SCAN+rVV10": 1.48, "HSE06-D3(BJ)": 1.53, "rev-vdW-DF2": 1.48, "RPBE": 1.68}, "agreement": "The slab's 3 methods with dispersion span 0.05 eV, or 3% of r²SCAN+rVV10's value.", "zero_point_term_to_add_eV": {"r²SCAN+rVV10": -0.11}}, {"quantity": "adsorption energy", "definition": "The energy of the path's start less that of the reactants apart. It's negative where the gas binds, before it reacts. Only places near the reacting sites were searched.", "eV": {"r²SCAN+rVV10": -0.95, "HSE06-D3(BJ)": -0.79, "rev-vdW-DF2": -0.77, "RPBE": -0.2}, "agreement": "The slab's 3 methods with dispersion agree on the sign, and span 0.18 eV, or 19% of r²SCAN+rVV10's value. RPBE, without dispersion, has the same sign as r²SCAN+rVV10.", "zero_point_term_to_add_eV": {"r²SCAN+rVV10": 0.13}}, {"quantity": "reaction energy", "definition": "The energy of the products apart less that of the reactants apart. It's negative where the step releases energy. The surface after was relaxed from this path's end, and may not be in its lowest form.", "eV": {"r²SCAN+rVV10": -0.72, "HSE06-D3(BJ)": -0.58, "rev-vdW-DF2": -0.66, "RPBE": -0.75}, "agreement": "The slab's 3 methods with dispersion agree on the sign, and span 0.14 eV, or 19% of r²SCAN+rVV10's value. RPBE, without dispersion, has the same sign as r²SCAN+rVV10.", "zero_point_term_to_add_eV": {"r²SCAN+rVV10": 0.04}}, {"quantity": "reaction energy to the lowest product found", "definition": "The same equation's energy, to the lowest product of a separate search over sites and conformers, which a learned potential proposed and DFT relaxed. No path to that product was calculated. This case's series take this value. Its route or site, before it relaxed: at the grafted In, with the molecule's proton passed on by an OH bonded to one Ga. In it O66 is bonded to H129 and Ga81; In105 is bonded to O69, O82, C110, O128 and N113; O128 is bonded to H130, Ga81 and In105; H129 is bonded to O66.", "eV": {"r²SCAN+rVV10": -1.31, "HSE06-D3(BJ)": -1.05, "rev-vdW-DF2": -1.13, "RPBE": -0.96}, "agreement": "The slab's 3 methods with dispersion agree on the sign, and span 0.26 eV, or 20% of r²SCAN+rVV10's value. RPBE, without dispersion, has the same sign as r²SCAN+rVV10."}, {"quantity": "reaction energy before anything leaves", "definition": "The energy of the path's end less that of the reactants apart.", "eV": {"r²SCAN+rVV10": -0.89, "HSE06-D3(BJ)": -0.77, "rev-vdW-DF2": -0.8, "RPBE": -0.67}, "agreement": "The slab's 3 methods with dispersion agree on the sign, and span 0.12 eV, or 13% of r²SCAN+rVV10's value. RPBE, without dispersion, has the same sign as r²SCAN+rVV10.", "zero_point_term_to_add_eV": {"r²SCAN+rVV10": 0.06}}, {"quantity": "desorption energy of what leaves", "definition": "The energy of the products apart less that of the path's end. It includes the surface's relaxation afterwards, and no barrier to it was searched for.", "eV": {"r²SCAN+rVV10": 0.17, "HSE06-D3(BJ)": 0.19, "rev-vdW-DF2": 0.15, "RPBE": -0.08}, "agreement": "The slab's 3 methods with dispersion agree on the sign, and span 0.04 eV, or 24% of r²SCAN+rVV10's value. RPBE, without dispersion, has the opposite sign to r²SCAN+rVV10.", "zero_point_term_to_add_eV": {"r²SCAN+rVV10": -0.03}}], "rate_constants": {"about": "log₁₀ of rates in s⁻¹ over one saddle at one site, by harmonic transition-state theory. Each takes its method's energies, and r²SCAN+rVV10's quantum vibrations of the atoms that the zero-point terms cover, with those under 50 cm⁻¹ raised to that. The spread is that of the methods with dispersion. It isn't the whole error, since tunnelling, other paths, anharmonic motion and the other atoms' entropy are left out. None is given where a barrier is too low for the theory, or from a molecule that the method binds by under 3kT. They haven't been checked against measurements, and aren't rates of growth or etching.", "tables": [{"of": "From the gas over the saddle. It's for a free site and an ideal gas at 1 Torr, and holds while adsorbed molecules mostly desorb again. None is given where they would mostly fill the site.", "rates": [{"celsius": 100, "log10_per_second": {"r²SCAN+rVV10": null, "HSE06-D3(BJ)": -7.0, "rev-vdW-DF2": -5.9, "RPBE": -10.4}}, {"celsius": 200, "log10_per_second": {"r²SCAN+rVV10": -3.2, "HSE06-D3(BJ)": -5.0, "rev-vdW-DF2": -4.2, "RPBE": -7.7}, "spread_in_decades": 1.8}, {"celsius": 300, "log10_per_second": {"r²SCAN+rVV10": -2.2, "HSE06-D3(BJ)": -3.7, "rev-vdW-DF2": -3.0, "RPBE": -5.9}, "spread_in_decades": 1.5}, {"celsius": 400, "log10_per_second": {"r²SCAN+rVV10": -1.5, "HSE06-D3(BJ)": -2.7, "rev-vdW-DF2": -2.2, "RPBE": -4.7}, "spread_in_decades": 1.2}]}, {"of": "From the path's start over the saddle. The molecule can desorb instead, so this doesn't rank gases by how readily they react.", "rates": [{"celsius": 100, "log10_per_second": {"r²SCAN+rVV10": -5.2, "HSE06-D3(BJ)": -5.3, "rev-vdW-DF2": -4.0, "RPBE": null}, "spread_in_decades": 1.3}, {"celsius": 200, "log10_per_second": {"r²SCAN+rVV10": -1.2, "HSE06-D3(BJ)": -1.3, "rev-vdW-DF2": -0.2, "RPBE": null}, "spread_in_decades": 1.1}, {"celsius": 300, "log10_per_second": {"r²SCAN+rVV10": 1.4, "HSE06-D3(BJ)": 1.3, "rev-vdW-DF2": 2.2, "RPBE": null}, "spread_in_decades": 0.9}, {"celsius": 400, "log10_per_second": {"r²SCAN+rVV10": 3.2, "HSE06-D3(BJ)": 3.1, "rev-vdW-DF2": 3.9, "RPBE": null}, "spread_in_decades": 0.8}]}, {"of": "Backwards from the path's end over the saddle. The molecule can desorb instead, so this doesn't rank gases by how readily they react.", "rates": [{"celsius": 100, "log10_per_second": {"r²SCAN+rVV10": -7.2, "HSE06-D3(BJ)": -7.8, "rev-vdW-DF2": -7.2, "RPBE": null}, "spread_in_decades": 0.6}, {"celsius": 200, "log10_per_second": {"r²SCAN+rVV10": -3.4, "HSE06-D3(BJ)": -3.9, "rev-vdW-DF2": null, "RPBE": null}}, {"celsius": 300, "log10_per_second": {"r²SCAN+rVV10": null, "HSE06-D3(BJ)": -1.3, "rev-vdW-DF2": null, "RPBE": null}}]}]}, "notes": ["HSE06-D3(BJ)'s exact exchange is on VASP's coarser grid (PRECFOCK = Fast). "], "states": {"about": "All of these are r²SCAN+rVV10's, unless a key names another method. An atom's number is its place in the cell, and a bonded neighbour is any atom within about 1.3 times the sum of the covalent radii, which at a saddle can be a mere contact. Energies count from the surface before the step, with any arriving gas far away. An imaginary wavenumber is from DFT's curvature along a direction that the optimiser's model gave, so its size is roughly a lower limit. Stiff vibrations are the harmonic ones above 1300 cm⁻¹, of the atoms around the reacting bonds alone. A slab's gap and edges are those of the whole thin slab at its k-points, surface states and underside included, so they aren't the material's own. Where a molecule has no bound empty level, its LUMO is a state of its box. The dipole is the whole cell's, and is positive where its positive end is on top. Bader's charges are from VASP's smooth valence density, in basins that critic2 found, and in tests lay up to 0.23 e from those of our DFT code (about 6% of Si's, and 10% of H's). ", "in_order": [{"state": "the surface before the step", "is": "a minimum", "lengths_Å": {"In105–C106": 2.15}, "stiff_vibrations_per_cm": [1440, 1443, 1456, 3003, 3021, 3074, 3112, 3118], "bonded_neighbours_Å": {"In105": "C106 2.15, C110 2.18, O82 2.16, O69 2.38, N113 2.53", "C106": "H109 1.09, H107 1.09, H108 1.09, In105 2.15"}, "bader_charges_e": {"In105": 1.44, "C106": -0.41}, "gap_eV": {"r²SCAN+rVV10": 1.83, "HSE06-D3(BJ)": 2.79}, "band_edges_from_the_vacuum_eV": {"r²SCAN+rVV10": {"highest_filled": -5.28, "lowest_empty": -3.45}, "HSE06-D3(BJ)": {"highest_filled": -5.93, "lowest_empty": -3.14}}, "dipole_e_Å": 0.01}, {"state": "the arriving gas", "is": "a molecule of H₂O", "lengths_Å": {"O128–H129": 0.96}, "stiff_vibrations_per_cm": [1629, 3778, 3882], "bonded_neighbours_Å": {"O128": "H129 0.96, H130 0.96", "H129": "O128 0.96"}, "bader_charges_e": {"O128": -1.25, "H129": 0.62}, "homo_lumo_gap_eV": {"r²SCAN+rVV10": 7.19, "HSE06-D3(BJ)": 7.95}}, {"state": "the path's start", "is": "a minimum", "energy_eV": -0.95, "lengths_Å": {"H129–C106": 2.97, "In105–O128": 4.33, "O128–H129": 0.97, "In105–C106": 2.16}, "bonded_neighbours_Å": {"In105": "O82 2.15, O69 2.35, C106 2.16, C110 2.18, N113 2.55", "C106": "H109 1.09, H107 1.09, H108 1.09, In105 2.16", "O128": "H129 0.97, H130 0.99, Ga70 2.15", "H129": "O128 0.97"}, "bader_charges_e": {"In105": 1.44, "C106": -0.39, "O128": -1.31, "H129": 0.67, "sum over the atoms from the gas": 0.04}, "gap_eV": {"r²SCAN+rVV10": 1.82, "HSE06-D3(BJ)": 2.95}, "dipole_e_Å": 0.23, "other_bonds_since_the_reactants": "Ga70–O128 formed"}, {"state": "the saddle", "is": "a saddle", "energy_eV": 0.58, "lengths_Å": {"H129–C106": 1.49, "In105–O128": 2.23, "O128–H129": 1.18, "In105–C106": 2.52}, "angles_deg": {"O128–H129–C106": 166, "In105–C106–H129": 57, "H129–O128–In105": 69, "C106–In105–O128": 67}, "imaginary_wavenumber_per_cm": 1111, "bonded_neighbours_Å": {"In105": "H129 2.12, C110 2.20, C106 2.52, O82 2.20, O128 2.23, O69 2.26, N113 2.41", "C106": "H109 1.10, H107 1.10, H108 1.10, In105 2.52", "O128": "H130 0.97, H129 1.18, In105 2.23", "H129": "O128 1.18, In105 2.12"}, "bader_charges_e": {"In105": 1.68, "C106": -0.31, "O128": -1.29, "H129": 0.48}, "gap_eV": {"r²SCAN+rVV10": 1.16, "HSE06-D3(BJ)": 2.02}, "dipole_e_Å": -0.21}, {"state": "the path's end", "is": "a minimum", "energy_eV": -0.89, "lengths_Å": {"H129–C106": 1.09, "In105–O128": 2.02, "O128–H129": 2.66, "In105–C106": 3.63}, "bonded_neighbours_Å": {"In105": "O128 2.02, O82 2.16, O69 2.30, C110 2.18, N113 2.42", "C106": "H108 1.09, H109 1.09, H107 1.09, H129 1.09", "O128": "H130 0.97, In105 2.02", "H129": "C106 1.09"}, "bader_charges_e": {"In105": 1.65, "C106": -0.08, "O128": -1.28, "H129": 0.06}, "gap_eV": {"r²SCAN+rVV10": 1.78, "HSE06-D3(BJ)": 2.71}, "dipole_e_Å": -0.21}, {"state": "the surface after the step", "is": "a minimum", "lengths_Å": {"In105–O128": 2.01}, "stiff_vibrations_per_cm": [1443, 3010, 3091, 3740], "bonded_neighbours_Å": {"In105": "O128 2.01, O82 2.16, O69 2.30, C110 2.18, N113 2.42", "O128": "H130 0.97, In105 2.01"}, "bader_charges_e": {"In105": 1.65, "O128": -1.27}, "gap_eV": {"r²SCAN+rVV10": 1.78, "HSE06-D3(BJ)": 2.7}, "band_edges_from_the_vacuum_eV": {"r²SCAN+rVV10": {"highest_filled": -5.58, "lowest_empty": -3.8}, "HSE06-D3(BJ)": {"highest_filled": -6.21, "lowest_empty": -3.51}}, "dipole_e_Å": -0.21}, {"state": "the leaving gas", "is": "a molecule of CH₄", "lengths_Å": {"H129–C106": 1.09}, "bonded_neighbours_Å": {"C106": "H108 1.09, H107 1.09, H109 1.09, H129 1.09", "H129": "C106 1.09"}, "bader_charges_e": {"C106": 0.0, "H129": -0.01}, "homo_lumo_gap_eV": {"r²SCAN+rVV10": 9.67, "HSE06-D3(BJ)": 10.15}}]}, "structures": {"about": "Positions in Å of the reacting groups and the atoms that hold them, with the vacuum along +z. The slab is periodic in its plane, so two bonded atoms may be printed a cell apart. The minima and saddles are r²SCAN+rVV10's.", "the path's start": "O69 -0.48 6.68 17.04; Ga70 -2.40 3.36 15.18; O82 0.75 4.24 17.15; In105 0.71 5.63 18.79; C106 -0.97 5.03 20.02; H107 -1.91 5.32 19.54; H108 -0.96 3.95 20.15; H109 -0.94 5.50 21.01; C110 2.46 6.90 18.60; N113 2.47 4.29 20.06; O128 -2.61 3.27 17.32; H129 -1.71 3.41 17.65; H130 -3.14 4.05 17.62", "the saddle": "O69 -0.46 6.68 17.01; Ga70 -2.43 3.37 15.01; O82 0.85 4.29 17.14; In105 0.70 5.80 18.74; C106 -0.28 7.50 20.33; H107 -0.31 8.29 19.57; H108 -1.09 7.71 21.03; H109 0.66 7.63 20.89; C110 2.77 6.52 18.65; N113 1.67 4.25 20.31; O128 -1.22 5.12 19.65; H129 -0.93 6.19 20.04; H130 -2.04 5.21 19.14", "the path's end": "O69 -0.48 6.68 17.01; Ga70 -2.43 3.36 15.02; O82 0.92 4.31 17.14; In105 0.65 5.70 18.76; C106 -0.22 8.67 20.67; H107 0.01 8.97 19.65; H108 -0.87 9.41 21.14; H109 0.70 8.60 21.24; C110 2.48 6.89 18.80; N113 1.97 4.34 20.27; O128 -1.01 5.21 19.79; H129 -0.73 7.70 20.67; H130 -1.82 5.48 19.36"}, "notes_on_the_results": {"doubts": ["In the path's start, from which the barrier counts, the gas is bonded to Ga70 and not to the reacting site. It binds there by 0.95 eV in r²SCAN+rVV10, so much of that value may be its release, and not the reaction's own barrier."]}, "run_times": ["search for the lowest product with the learned potential PET-MAD and D3(BJ), 2 runs (130 to 132 atoms): 556 to 942 s each on 16 vCPUs (AMD EPYC).", "first guesses at the step's saddles with the learned potential PET-MAD and D3(BJ), 2 runs (130 to 132 atoms): 490 to 617 s each on 16 vCPUs (AMD EPYC).", "relaxations with a learned potential, and not DFT, 3 runs (125 to 130 atoms): 30 to 55 s each on one shared H100.", "checks of the proposed structures with the learned potential PET-MAD and D3(BJ), 3 runs (130 to 132 atoms): 50 to 236 s each on 8 vCPUs (AMD EPYC, Intel Xeon).", "r²SCAN+rVV10 relaxation in VASP, with the learned potential PET-MAD choosing the steps, 15 runs (105 to 130 atoms): 792 to 3,152 s each on 32 vCPUs (AMD EPYC, Intel Xeon).", "r²SCAN+rVV10 single point in VASP, after a rough start in RPBE, 18 runs (105 to 130 atoms): 546 to 1,641 s each on 32 vCPUs (AMD EPYC, Intel Xeon).", "r²SCAN+rVV10 relaxation of a molecule in VASP, with the learned potential PET-MAD choosing the steps, 4 runs (3 to 27 atoms): 92 to 594 s each on 8 vCPUs (AMD EPYC, Intel Xeon).", "r²SCAN+rVV10 single point of a molecule in VASP, after a rough start in RPBE, 4 runs (3 to 27 atoms): 82 to 285 s each on 8 vCPUs (AMD EPYC, Intel Xeon).", "search for the step's paths with the learned potential PET-MAD and D3(BJ) (130 atoms): 3,368 s on 16 vCPUs (AMD EPYC).", "searches for saddles and their ends with a learned potential, and not DFT, 3 runs (130 atoms): 22 to 64 s each on one shared H100.", "turning groups about their bonds, with no energies: 3 s on 4 vCPUs (AMD EPYC).", "r²SCAN+rVV10 search for saddles and their ends in VASP, with the learned potential PET-MAD choosing the steps (130 atoms): 18,030 s on 32 vCPUs (Intel Xeon).", "rev-vdW-DF2 single point in VASP, after a rough start in RPBE, 6 runs (125 to 130 atoms): 513 to 929 s each on 16 vCPUs (AMD EPYC).", "RPBE single point in VASP, after a rough start in RPBE, 6 runs (125 to 130 atoms): 430 to 930 s each on 16 vCPUs (AMD EPYC).", "HSE06-D3(BJ) single point in VASP, after a rough start in RPBE, 6 runs (125 to 130 atoms): 1,597 to 2,068 s each on 32 vCPUs (AMD EPYC).", "rev-vdW-DF2 single point of a molecule in VASP, after a rough start in RPBE, 2 runs (3 to 5 atoms): 31 to 32 s each on 8 vCPUs (AMD EPYC, Intel Xeon).", "RPBE single point of a molecule in VASP, after a rough start in RPBE, 2 runs (3 to 5 atoms): 17 to 25 s each on 8 vCPUs (AMD EPYC).", "HSE06-D3(BJ) single point of a molecule in VASP, after a rough start in RPBE, 2 runs (3 to 5 atoms): 25 to 35 s each on 8 vCPUs (AMD EPYC).", "r²SCAN+rVV10 force constants by finite differences in VASP, 5 runs (125 to 130 atoms): 9,064 to 13,577 s each on 32 vCPUs (AMD EPYC).", "r²SCAN+rVV10 force constants by finite differences in VASP, 2 runs (3 to 5 atoms): 363 to 656 s each on 8 vCPUs (AMD EPYC)."]}